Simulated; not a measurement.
{"formula": "La2Rh", "space_group": "Pnma", "property": "orbital make-up of the electronic states", "method": {"name": "r²SCAN, with Löwdin's projections of the states", "program": "our DFT code", "known_error": "In our tests on 61 crystals, our DFT code and VASP agreed within 0.05 eV on a centre and 1 point on a share nine times in ten, but another choice of orbitals often changes a share by 10 to 60% of itself, and typically moves a centre by 0.1 eV, or by 0.3 for an early metal's d and 0.7 for a metal's p."}, "notes": ["Our DFT code projects the states on free atoms' orbitals, made orthogonal by Löwdin's method, and our own script averages over energy, so counts and shares are approximate.", "A shell's centre is the mean energy of the middle 80% of its filled states, over all its element's atoms, and its marks are the means around their 10% and 90% points. Its count includes its share of the bonds, so a formally empty shell has one too.", "Energies are from the Fermi level, and states are counted down to −12 eV, or −17 for La 5d. A shell may have gaps between its marks, so its centre is a mean and needn't be a level. Weight in a distant band can pull a mark far out, and the centre too.", "Densities of states are of both spins, and are converged to about 5%, except beside narrow peaks and in dips. Those at the Fermi level are averaged over about 0.1 eV, so beside a steep edge they take in its tail.", "The rest of the states lies in shells that aren't named, such as most elements' outer s, or in no orbital, as between the atoms. Most metals' empty p shells aren't projected on, so their neighbours' counts and shares take in part of that weight.", "The d shell of La is wide enough to take in part of the neighbours' states, so its weight in the filled states and at the Fermi level can be too high.", "The f shell of La is empty in the free atom, so its count is mixed in from other states, and its weight in the filled states and at the Fermi level depends much on the projection."], "structure": {"cell": {"a": 7.273, "b": 5.415, "c": 8.667}, "sites": [["La", "4c", 0.0124, 0.25, 0.162], ["La", "4c", 0.1269, 0.25, 0.6075], ["Rh", "4c", 0.2518, 0.25, 0.9463]], "relaxed_in": "r²SCAN", "starting_structure": "a calculated one from the Alexandria database"}, "values": {"filled_shells": {"La 5d": {"electrons_per_atom": 2.2, "centre_eV": -1.79, "lower_mark_eV": -3.2, "upper_mark_eV": -0.3}, "La 4f": {"electrons_per_atom": 0.2, "centre_eV": -2.04, "lower_mark_eV": -3.1, "upper_mark_eV": -0.3}, "Rh 4d": {"electrons_per_atom": 8.2, "centre_eV": -2.7, "lower_mark_eV": -3.2, "upper_mark_eV": -2.0}}, "states_at_the_fermi_level_per_eV_per_atom": 0.8, "mean_states_per_eV_per_atom_in_ranges_from_the_fermi_level": {"−1.5 to 0 eV": 0.67, "−0.3 to 0 eV": 0.75, "0 to 0.3 eV": 0.96, "0 to 1.5 eV": 1.14}, "shares_at_the_fermi_level_percent": {"La 5d": 67, "Rh 4d": 9, "La 4f": 7, "the rest": 17}, "states_at_the_fermi_level_per_eV_per_atom_of_its_element": {"La 5d": 0.8, "La 4f": 0.084, "Rh 4d": 0.22}}, "ground_state": {"method": "r²SCAN", "program": "our DFT code", "energy_above_hull_meV_per_atom": 4, "magnetic_order": "none"}, "notes_on_the_results": {"notes": ["Within 1.5 eV of the Fermi level the density of states, per eV and atom and averaged over about 0.1 eV, is highest (2.38) at +1.40 eV. Unaveraged, it is under 0.002, as in a gap or a very light band, from about −1.58 to −1.33 eV."]}, "run_times": {"this_property": ["Our DFT code, r²SCAN single point with density of states (12 atoms, 140 k-points, 864-point k-mesh for the density of states): 48 s on 16 vCPUs (Intel Xeon)."]}}